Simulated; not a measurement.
{"formula": "Mn2RuGe", "space_group": "F-43m", "property": "Mössbauer parameters", "of": {"nucleus": "99Ru"}, "method": {"name": "r²SCAN", "program": "dft", "known_error": "In our tests its isomer shifts missed 11 measured ones by 0.06 mm/s on average, of a range of 1.9."}, "notes": ["The parameters are for atoms at rest. Velocities are for the γ ray of 89.4 keV. The coupling is eQVzz, for the excited level's tabulated quadrupole moment Q of +231 mb (Stone, IAEA, INDC(NDS)-0833, 2021).", "The hyperfine field rests on the calculated magnetic order, leaves out its orbital and dipolar parts, which can be as large, and isn't given as a value. In our tests on two oxides, with parallel spins, it was 0.9 and 2.9 times the measured one.", "The isomer shift is against Ru metal, from the density at the nucleus by a straight line that is fitted to the measured shifts of 11 sites. Four of those are complex ions, which we calculated in salts of our own choice. We haven't compared this nucleus's calculated couplings with measured ones.", "The gradients are those of the magnetic state, whose order, uneven filling of the orbitals or slight distortion can give a site a gradient or an asymmetry that the structure's symmetry forbids.", "The remaining notes are on the crystal's structure and ground state.", "r²SCAN can give a metal moments that are too large, or that the real one lacks, and can choose the wrong order.", "r²SCAN's large moments on Mn made several metals' volumes over 5% too large in our tests."], "caution": "The crystal's structure or ground state is in some doubt; see the notes after the results.", "values": {"sites": {"Ru": {"isomer_shift_mm_per_s": -0.4, "quadrupole_coupling_mm_per_s": 0.02, "Vzz_1e21_V_per_m2": 0.26, "asymmetry": 0, "Vzz_axis": "along ⟨111⟩ (along its bonds to Ge and Mn)", "contact_hyperfine_field_T": null}}}, "structure": {"cell": {"a": 6.002}, "sites": [["Mn", "4a", 0, 0, 0], ["Mn", "4c", 0.25, 0.25, 0.25], ["Ru", "4b", 0.5, 0.5, 0.5], ["Ge", "4d", 0.75, 0.75, 0.75]], "relaxed_in": "r²SCAN", "starting_structure": "a calculated one from the Materials Project"}, "ground_state": {"method": "r²SCAN", "program": "dft", "energy_above_hull_meV_per_atom": 35, "magnetic_order": "antiferromagnetic"}, "notes_on_the_results": {"notes": ["At Ru the calculation gives a contact hyperfine field of size 14.8 T.", "By Löwdin's projections, Ru's d orbitals hold 7.63 electrons, and dxy + dx²−y² − (dxz + dyz)/2 − dz² is −0.03, with z along the axis of Vzz. These counts move charge from anions to cations, so they compare only between sites with like neighbours, and to about 0.03 electron. A positive imbalance makes Vzz more positive, but uneven p orbitals, which aren't counted, often outweigh it.", "The structure's symmetry would allow no gradient at Ru, but the magnetic order, or a distortion too slight to be shown, breaks that symmetry.", "The remaining notes are on the crystal's structure and ground state.", "In its magnetic order, a distortion strains the crystal by up to 0.6% and shifts atoms by up to 0.04 Å, which is averaged out in the structure that is given."]}, "run_times": {"this_property": ["r²SCAN single point with electric field gradients, 2 runs (8 atoms, spin-polarised): 33 s (1,728 k-points) and 61 s (4,000 k-points) on 16 vCPUs (AMD EPYC).", "r²SCAN single point (8 atoms, 864 k-points, spin-polarised): 81 s on 4 vCPUs (AMD EPYC).", "Together these used 30 vCPU-minutes."]}}